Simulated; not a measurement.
{"material": "amorphous Ca₀.₈Ti₀.₂O₁.₂ on 4H-SiC", "family": "amorphous insulators on GaN and silicon carbide", "design": {"channel": "4H-SiC", "host": "Ca", "guest": "Ti", "share": 0.2, "nitrogen": 0}, "what": "one periodic stack of amorphous Ca₀.₈Ti₀.₂O₁.₂ and 4H-SiC(0001), with two interfaces", "formula": "Ca36Ti9C120H24O66Si120", "method": "Quenched from the melt with the learned potential PET-MAD, and partly relaxed in r²SCAN with the channel's inner planes held. The barriers use this stack's line-up, HSE06 edges for the channel, and dielectric-dependent PBE0 edges for the vibrating glass. The channel is two mirrored halves, whose backs are capped with hydrogen and face each other across a gap.", "check_against_measurements": {"summary": "Barriers for holes were compared with 18 photoemission values from three groups, mostly of simple oxides on GaN. A change of insulator within one group's values was 0.63 eV off, against 1.03 eV for predicting no change, but among the metal oxides alone it was hardly better than predicting no change. Barriers for electrons failed the same check (1.6 eV off, no better than no change), and oxynitrides, the interface's own dipole and the other properties are unchecked.", "properties": {"barrier for holes": {"bar": "missed, with an error in a change of 0.63 eV, where 0.5 was allowed and predicting no change gives 1.03", "least_change_taken_as_resolved": "0.65 eV"}}, "failed": {"barrier for electrons": "an error in a change of 1.63 eV, against a bar of 0.50 and 1.60 for predicting no change"}}, "known_limit": "Against 12 measured cases on GaN and SiC, ten of this method's conduction edges were within about 0.8 eV, as often high as low. MgO's was about 3 eV too low, and that of an oxide of Al and Ti 1.5 eV too high. So a change in the barrier for electrons between insulators was no better than predicting none.", "caveats": ["By our own rule, a cell is partly crystallised if its cations' strongest Bragg peak is over half a perfect crystal's. Glassy ones have 0.15 to 0.4 of it, and some lie between.", "The hybrid's gaps of these glasses can miss those of real films by about 2 eV either way. Silica's is 9.9 eV against a measured 8.9 (Afanas'ev and Stesmans, 2000), and MgO's barriers on GaN are 2.3 eV for holes and 0.1 for electrons, against a measured 1.2 and 2.8 (Supardan and colleagues, 2019)."], "quench_ps": 13.8, "partly_crystallised": false, "strongest_bragg_peak_of_the_cations": 0.153, "barriers_ev": {"electrons": -0.822, "holes": 3.079}, "r2scan_gap_at_one_k_point_ev": 0.377, "largest_force_left_ev_angstrom": 0.425, "structure_from_learned_potential": {"lattice_angstrom": [[9.228, 5.328, 0.0], [-9.228, 5.328, 0.0], [0.0, 0.0, 50.047]], "sites_fractional": [["Si", 0.0011, 0.5012, 0.5481], ["Si", 0.1633, 0.8338, 0.5484], ["Si", 0.0006, 0.9998, 0.5484], ["Si", 0.1713, 0.3442, 0.5461], ["Si", 0.3341, 0.6694, 0.5461], ["Si", 0.3344, 0.1741, 0.5501], ["Si", 0.5018, 0.512, 0.548], ["Si", 0.6673, 0.8395, 0.5474], ["Si", 0.501, 0.003, 0.5488], ["Si", 0.6672, 0.3359, 0.55], ["Si", 0.8311, 0.6693, 0.5486], ["Si", 0.8391, 0.1696, 0.5489], ["C", 0.1656, 0.6684, 0.535], ["C", 0.3331, 0.0043, 0.5366], ["C", 0.1678, 0.1711, 0.5362], ["C", 0.3361, 0.506, 0.5333], ["C", 0.4996, 0.8375, 0.5348], ["C", 0.5016, 0.3389, 0.5366], ["C", 0.669, 0.673, 0.5347], ["C", 0.8363, 0.0037, 0.535], ["C", 0.6692, 0.1695, 0.5365], ["C", 0.8337, 0.5016, 0.5364], ["C", 0.9992, 0.8341, 0.535], ["C", 0.0005, 0.3368, 0.5347], ["Si", 0.166, 0.6668, 0.4973], ["Si", 0.3333, 0.0011, 0.4982], ["Si", 0.167, 0.1671, 0.4979], ["Si", 0.3341, 0.501, 0.4966], ["Si", 0.5, 0.8342, 0.4973], ["Si", 0.5002, 0.334, 0.4983], ["Si", 0.6673, 0.6678, 0.4974], ["Si", 0.834, 0.0007, 0.4976], ["Si", 0.667, 0.1672, 0.4982], ["Si", 0.8331, 0.5, 0.498], ["Si", 0.9995, 0.8333, 0.4976], ["Si", 0.9995, 0.3337, 0.4973], ["C", 0.1667, 0.5, 0.4848], ["C", 0.3333, 0.8333, 0.4848], ["C", 0.1667, 1.0, 0.4848], ["C", 0.3333, 0.3333, 0.4848], ["C", 0.5, 0.6667, 0.4848], ["C", 0.5, 0.1667, 0.4848], ["C", 0.6667, 0.5, 0.4848], ["C", 0.8333, 0.8333, 0.4848], ["C", 0.6667, 1.0, 0.4848], ["C", 0.8333, 0.3333, 0.4848], ["C", 0.0, 0.6667, 0.4848], ["C", 0.0, 0.1667, 0.4848], ["Si", 0.1667, 0.5, 0.447], ["Si", 0.3333, 0.8333, 0.447], ["Si", 0.1667, 1.0, 0.447], ["Si", 0.3333, 0.3333, 0.447], ["Si", 0.5, 0.6667, 0.447], ["Si", 0.5, 0.1667, 0.447], ["Si", 0.6667, 0.5, 0.447], ["Si", 0.8333, 0.8333, 0.447], ["Si", 0.6667, 1.0, 0.447], ["Si", 0.8333, 0.3333, 0.447], ["Si", 0.0, 0.6667, 0.447], ["Si", 0.0, 0.1667, 0.447], ["C", 0.1667, 0.6667, 0.4343], ["C", 0.3333, 0.0, 0.4343], ["C", 0.1667, 0.1667, 0.4343], ["C", 0.3333, 0.5, 0.4343], ["C", 0.5, 0.8333, 0.4343], ["C", 0.5, 0.3333, 0.4343], ["C", 0.6667, 0.6667, 0.4343], ["C", 0.8333, 0.0, 0.4343], ["C", 0.6667, 0.1667, 0.4343], ["C", 0.8333, 0.5, 0.4343], ["C", 0.0, 0.8333, 0.4343], ["C", 0.0, 0.3333, 0.4343], ["Si", 0.1667, 0.6667, 0.3966], ["Si", 0.3333, 0.0, 0.3966], ["Si", 0.1667, 0.1667, 0.3966], ["Si", 0.3333, 0.5, 0.3966], ["Si", 0.5, 0.8333, 0.3966], ["Si", 0.5, 0.3333, 0.3966], ["Si", 0.6667, 0.6667, 0.3966], ["Si", 0.8333, 0.0, 0.3966], ["Si", 0.6667, 0.1667, 0.3966], ["Si", 0.8333, 0.5, 0.3966], ["Si", 0.0, 0.8333, 0.3966], ["Si", 0.0, 0.3333, 0.3966], ["C", 1.0, 0.5, 0.3842], ["C", 0.1667, 0.8333, 0.3842], ["C", 0.0, 0.0, 0.3842], ["C", 0.1667, 0.3333, 0.3842], ["C", 0.3333, 0.6667, 0.3842], ["C", 0.3333, 0.1667, 0.3842], ["C", 0.5, 0.5, 0.3842], ["C", 0.6667, 0.8333, 0.3842], ["C", 0.5, 1.0, 0.3842], ["C", 0.6667, 0.3333, 0.3842], ["C", 0.8333, 0.6667, 0.3842], ["C", 0.8333, 0.1667, 0.3842], ["Si", 1.0, 0.5, 0.3463], ["Si", 0.1667, 0.8333, 0.3463], ["Si", 0.0, 0.0, 0.3463], ["Si", 0.1667, 0.3333, 0.3463], ["Si", 0.3333, 0.6667, 0.3463], ["Si", 0.3333, 0.1667, 0.3463], ["Si", 0.5, 0.5, 0.3463], ["Si", 0.6667, 0.8333, 0.3463], ["Si", 0.5, 1.0, 0.3463], ["Si", 0.6667, 0.3333, 0.3463], ["Si", 0.8333, 0.6667, 0.3463], ["Si", 0.8333, 0.1667, 0.3463], ["C", 0.1667, 0.6667, 0.3337], ["C", 0.3333, 0.0, 0.3337], ["C", 0.1667, 0.1667, 0.3337], ["C", 0.3333, 0.5, 0.3337], ["C", 0.5, 0.8333, 0.3337], ["C", 0.5, 0.3333, 0.3337], ["C", 0.6667, 0.6667, 0.3337], ["C", 0.8333, 0.0, 0.3337], ["C", 0.6667, 0.1667, 0.3337], ["C", 0.8333, 0.5, 0.3337], ["C", 0.0, 0.8333, 0.3337], ["C", 0.0, 0.3333, 0.3337], ["H", 0.1667, 0.6667, 0.3123], ["H", 0.3333, 0.0, 0.3123], ["H", 0.1667, 0.1667, 0.3123], ["H", 0.3333, 0.5, 0.3123], ["H", 0.5, 0.8333, 0.3123], ["H", 0.5, 0.3333, 0.3123], ["H", 0.6667, 0.6667, 0.3123], ["H", 0.8333, 0.0, 0.3123], ["H", 0.6667, 0.1667, 0.3123], ["H", 0.8333, 0.5, 0.3123], ["H", 0.0, 0.8333, 0.3123], ["H", 0.0, 0.3333, 0.3123], ["Si", 0.0003, 0.5019, 0.0007], ["Si", 0.164, 0.8329, 0.9994], ["Si", 0.9999, 0.9993, 0.9994], ["Si", 0.168, 0.3315, 0.9997], ["Si", 0.3293, 0.666, 0.0017], ["Si", 0.3386, 0.1668, 0.9994], ["Si", 0.4948, 0.4995, 1.0], ["Si", 0.659, 0.831, 0.0001], ["Si", 0.499, 0.0002, 0.9988], ["Si", 0.6665, 0.3332, 0.0007], ["Si", 0.8306, 0.6661, 0.9989], ["Si", 0.8336, 0.1671, 0.9986], ["C", 0.1652, 0.668, 0.0133], ["C", 0.3329, 0.9988, 0.0122], ["C", 0.1679, 0.165, 0.0121], ["C", 0.3306, 0.4992, 0.0131], ["C", 0.4972, 0.8338, 0.0129], ["C", 0.5, 0.3357, 0.0126], ["C", 0.6641, 0.6662, 0.012], ["C", 0.8305, 0.9982, 0.0113], ["C", 0.6667, 0.1655, 0.0122], ["C", 0.8327, 0.5017, 0.0126], ["C", 0.9968, 0.8319, 0.0121], ["C", 0.0001, 0.3324, 0.0121], ["Si", 0.1664, 0.6672, 0.0506], ["Si", 0.3333, 0.9998, 0.0499], ["Si", 0.167, 0.1662, 0.0499], ["Si", 0.3327, 0.4995, 0.0505], ["Si", 0.4997, 0.8339, 0.0504], ["Si", 0.4998, 0.3338, 0.0502], ["Si", 0.6664, 0.6666, 0.05], ["Si", 0.8327, 0.9997, 0.0497], ["Si", 0.6667, 0.1662, 0.05], ["Si", 0.8333, 0.5007, 0.0502], ["Si", 0.9994, 0.833, 0.0499], ["Si", 0.9998, 0.3329, 0.0499], ["C", 0.1667, 0.5, 0.0628], ["C", 0.3333, 0.8333, 0.0628], ["C", 0.1667, 1.0, 0.0628], ["C", 0.3333, 0.3333, 0.0628], ["C", 0.5, 0.6667, 0.0628], ["C", 0.5, 0.1667, 0.0628], ["C", 0.6667, 0.5, 0.0628], ["C", 0.8333, 0.8333, 0.0628], ["C", 0.6667, 1.0, 0.0628], ["C", 0.8333, 0.3333, 0.0628], ["C", 0.0, 0.6667, 0.0628], ["C", 0.0, 0.1667, 0.0628], ["Si", 0.1667, 0.5, 0.1006], ["Si", 0.3333, 0.8333, 0.1006], ["Si", 0.1667, 1.0, 0.1006], ["Si", 0.3333, 0.3333, 0.1006], ["Si", 0.5, 0.6667, 0.1006], ["Si", 0.5, 0.1667, 0.1006], ["Si", 0.6667, 0.5, 0.1006], ["Si", 0.8333, 0.8333, 0.1006], ["Si", 0.6667, 1.0, 0.1006], ["Si", 0.8333, 0.3333, 0.1006], ["Si", 0.0, 0.6667, 0.1006], ["Si", 0.0, 0.1667, 0.1006], ["C", 0.1667, 0.6667, 0.1132], ["C", 0.3333, 0.0, 0.1132], ["C", 0.1667, 0.1667, 0.1132], ["C", 0.3333, 0.5, 0.1132], ["C", 0.5, 0.8333, 0.1132], ["C", 0.5, 0.3333, 0.1132], ["C", 0.6667, 0.6667, 0.1132], ["C", 0.8333, 0.0, 0.1132], ["C", 0.6667, 0.1667, 0.1132], ["C", 0.8333, 0.5, 0.1132], ["C", 0.0, 0.8333, 0.1132], ["C", 0.0, 0.3333, 0.1132], ["Si", 0.1667, 0.6667, 0.1509], ["Si", 0.3333, 0.0, 0.1509], ["Si", 0.1667, 0.1667, 0.1509], ["Si", 0.3333, 0.5, 0.1509], ["Si", 0.5, 0.8333, 0.1509], ["Si", 0.5, 0.3333, 0.1509], ["Si", 0.6667, 0.6667, 0.1509], ["Si", 0.8333, 0.0, 0.1509], ["Si", 0.6667, 0.1667, 0.1509], ["Si", 0.8333, 0.5, 0.1509], ["Si", 0.0, 0.8333, 0.1509], ["Si", 0.0, 0.3333, 0.1509], ["C", 1.0, 0.5, 0.1634], ["C", 0.1667, 0.8333, 0.1634], ["C", 0.0, 0.0, 0.1634], ["C", 0.1667, 0.3333, 0.1634], ["C", 0.3333, 0.6667, 0.1634], ["C", 0.3333, 0.1667, 0.1634], ["C", 0.5, 0.5, 0.1634], ["C", 0.6667, 0.8333, 0.1634], ["C", 0.5, 1.0, 0.1634], ["C", 0.6667, 0.3333, 0.1634], ["C", 0.8333, 0.6667, 0.1634], ["C", 0.8333, 0.1667, 0.1634], ["Si", 1.0, 0.5, 0.2012], ["Si", 0.1667, 0.8333, 0.2012], ["Si", 0.0, 0.0, 0.2012], ["Si", 0.1667, 0.3333, 0.2012], ["Si", 0.3333, 0.6667, 0.2012], ["Si", 0.3333, 0.1667, 0.2012], ["Si", 0.5, 0.5, 0.2012], ["Si", 0.6667, 0.8333, 0.2012], ["Si", 0.5, 1.0, 0.2012], ["Si", 0.6667, 0.3333, 0.2012], ["Si", 0.8333, 0.6667, 0.2012], ["Si", 0.8333, 0.1667, 0.2012], ["C", 0.1667, 0.6667, 0.2138], ["C", 0.3333, 0.0, 0.2138], ["C", 0.1667, 0.1667, 0.2138], ["C", 0.3333, 0.5, 0.2138], ["C", 0.5, 0.8333, 0.2138], ["C", 0.5, 0.3333, 0.2138], ["C", 0.6667, 0.6667, 0.2138], ["C", 0.8333, 0.0, 0.2138], ["C", 0.6667, 0.1667, 0.2138], ["C", 0.8333, 0.5, 0.2138], ["C", 0.0, 0.8333, 0.2138], ["C", 0.0, 0.3333, 0.2138], ["H", 0.1667, 0.6667, 0.2352], ["H", 0.3333, 0.0, 0.2352], ["H", 0.1667, 0.1667, 0.2352], ["H", 0.3333, 0.5, 0.2352], ["H", 0.5, 0.8333, 0.2352], ["H", 0.5, 0.3333, 0.2352], ["H", 0.6667, 0.6667, 0.2352], ["H", 0.8333, 0.0, 0.2352], ["H", 0.6667, 0.1667, 0.2352], ["H", 0.8333, 0.5, 0.2352], ["H", 0.0, 0.8333, 0.2352], ["H", 0.0, 0.3333, 0.2352], ["O", 0.725, 0.5999, 0.8712], ["Ca", 0.5431, 0.9555, 0.7217], ["O", 0.8736, 0.7347, 0.6433], ["O", 0.8369, 0.8737, 0.8957], ["Ca", 0.1295, 0.6281, 0.7291], ["O", 0.45, 0.5669, 0.7865], ["Ti", 0.8862, 0.353, 0.7692], ["O", 0.6209, 0.7602, 0.6394], ["O", 0.5052, 0.9922, 0.6387], ["O", 0.1425, 0.7821, 0.9043], ["O", 0.7152, 0.9169, 0.8147], ["Ca", 0.9939, 0.3177, 0.6578], ["O", 0.1006, 0.769, 0.7997], ["O", 0.0899, 0.4153, 0.6983], ["Ca", 0.0241, 0.36, 0.9437], ["Ca", 0.536, 0.3048, 0.7463], ["O", 0.2495, 0.6437, 0.8313], ["O", 0.5256, 0.1716, 0.7101], ["O", 0.4998, 0.5345, 0.5796], ["Ca", 0.5142, 0.3897, 0.6044], ["O", 0.2022, 0.6791, 0.6253], ["O", 0.6213, 0.8287, 0.7484], ["O", 0.2951, 0.1806, 0.7532], ["Ca", 0.3212, 0.8495, 0.939], ["O", 0.7576, 0.2555, 0.6583], ["O", 0.3351, 0.1809, 0.5834], ["Ca", 0.9822, 0.6605, 0.6082], ["Ca", 0.7714, 0.4913, 0.8354], ["Ti", 0.4761, 0.666, 0.9464], ["O", 0.1753, 0.3275, 0.9671], ["Ca", 0.0534, 0.1874, 0.6035], ["O", 0.0702, 0.8067, 0.7388], ["Ca", 0.7721, 0.0246, 0.7731], ["Ca", 0.6422, 0.4719, 0.9409], ["O", 0.3792, 0.5154, 0.7337], ["Ca", 0.6724, 0.1784, 0.9419], ["Ti", 0.6652, 0.7097, 0.8867], ["O", 0.839, 0.1711, 0.9657], ["Ti", 0.6815, 0.6466, 0.6566], ["Ca", 0.188, 0.1573, 0.9449], ["O", 0.1553, 0.825, 0.9671], ["Ca", 0.5142, 0.1989, 0.6642], ["O", 0.5762, 0.7743, 0.8647], ["Ca", 0.7938, 0.0079, 0.86], ["Ti", 0.117, 0.6135, 0.8049], ["O", 0.2609, 0.0178, 0.6643], ["Ca", 0.885, 0.6484, 0.7709], ["O", 0.8566, 0.1759, 0.5814], ["O", 0.9078, 0.4652, 0.801], ["O", 0.0071, 0.511, 0.9685], ["Ca", 0.4919, 0.8095, 0.6077], ["O", 0.4854, 0.5098, 0.9669], ["O", 0.0001, 0.9926, 0.581], ["O", 0.8842, 0.459, 0.7412], ["Ca", 0.842, 0.8145, 0.7226], ["Ca", 0.7785, 0.298, 0.7034], ["Ca", 0.2386, 0.0286, 0.7127], ["O", 0.6137, 0.6476, 0.9222], ["O", 0.3416, 0.7685, 0.7015], ["Ca", 0.3198, 0.9917, 0.6048], ["O", 0.5016, 0.9989, 0.9662], ["O", 0.925, 0.0832, 0.6424], ["O", 0.6652, 0.3316, 0.9686], ["Ca", 0.8119, 0.8367, 0.6057], ["O", 0.8229, 0.6656, 0.9655], ["O", 0.1534, 0.8253, 0.5808], ["Ca", 0.3442, 0.5603, 0.6926], ["O", 0.919, 0.9137, 0.7782], ["Ca", 0.6951, 0.1768, 0.6076], ["O", 0.1656, 0.4078, 0.6283], ["Ca", 0.3008, 0.8319, 0.6606], ["O", 0.8264, 0.6685, 0.5811], ["O", 0.8079, 0.4114, 0.9184], ["O", 0.9793, 0.2465, 0.763], ["Ca", 0.9819, 0.7819, 0.8727], ["Ca", 0.1505, 0.9669, 0.7732], ["Ti", 0.1793, 0.5273, 0.6011], ["O", 0.6341, 0.8166, 0.9666], ["O", 0.3278, 0.6629, 0.579], ["Ca", 0.992, 0.6511, 0.9391], ["O", 0.6716, 0.5748, 0.7491], ["Ca", 0.0063, 0.1944, 0.7185], ["O", 0.7707, 0.0863, 0.7068], ["Ti", 0.8476, 0.8525, 0.8123], ["O", 0.6661, 0.3334, 0.583], ["O", 0.026, 0.0119, 0.7039], ["Ti", 0.5369, 0.6308, 0.7543], ["Ca", 0.2226, 0.6489, 0.88], ["O", 0.9535, 0.9313, 0.842], ["O", 0.7987, 0.2096, 0.877], ["O", 0.3991, 0.7086, 0.9187], ["Ca", 0.8204, 0.8527, 0.9416], ["O", 0.3544, 0.1709, 0.9671], ["O", 0.0744, 0.4349, 0.9011], ["Ca", 0.4874, 0.7102, 0.8221], ["O", 0.5016, 0.0014, 0.5818], ["O", 0.5703, 0.4481, 0.6502], ["Ca", 0.0269, 0.965, 0.6613], ["O", 0.014, 0.5026, 0.582], ["Ti", 0.8996, 0.3952, 0.8879], ["Ca", 0.2364, 0.387, 0.7682], ["O", 0.6626, 0.851, 0.5794], ["O", 0.152, 0.554, 0.7731], ["O", 0.701, 0.2063, 0.7689], ["O", 0.3349, 0.6682, 0.9688], ["O", 0.6752, 0.697, 0.6905], ["O", 0.7682, 0.6594, 0.8109], ["Ca", 0.7077, 0.999, 0.662], ["O", 0.0008, 0.0003, 0.9667], ["O", 0.9565, 0.5448, 0.8633], ["O", 0.1792, 0.3743, 0.5781]]}, "structure_after_r2scan": {"lattice_angstrom": [[9.228, 5.328, 0.0], [-9.228, 5.328, 0.0], [0.0, 0.0, 50.047]], "sites_fractional": [["Si", 0.0003, 0.4986, 0.5469], ["Si", 0.1614, 0.8301, 0.5478], ["Si", 0.9991, 0.9963, 0.5483], ["Si", 0.1706, 0.3393, 0.5462], ["Si", 0.3318, 0.6644, 0.5455], ["Si", 0.3333, 0.1683, 0.55], ["Si", 0.501, 0.5082, 0.5482], ["Si", 0.6677, 0.8365, 0.5473], ["Si", 0.498, 0.9966, 0.548], ["Si", 0.667, 0.3325, 0.5495], ["Si", 0.8309, 0.6658, 0.5482], ["Si", 0.8391, 0.1662, 0.5481], ["C", 0.165, 0.666, 0.5346], ["C", 0.3318, 0.0001, 0.5364], ["C", 0.1671, 0.1674, 0.5364], ["C", 0.335, 0.5015, 0.5335], ["C", 0.4989, 0.8328, 0.5348], ["C", 0.5006, 0.3355, 0.5369], ["C", 0.6681, 0.6697, 0.5349], ["C", 0.8355, 0.0006, 0.5348], ["C", 0.6677, 0.1654, 0.5365], ["C", 0.8327, 0.4985, 0.5361], ["C", 0.998, 0.8313, 0.5349], ["C", 0.0008, 0.334, 0.5346], ["Si", 0.166, 0.6665, 0.4971], ["Si", 0.3329, 0.0003, 0.498], ["Si", 0.1669, 0.1666, 0.4979], ["Si", 0.3339, 0.5001, 0.4966], ["Si", 0.4999, 0.8332, 0.4971], ["Si", 0.5, 0.3335, 0.4983], ["Si", 0.6671, 0.6673, 0.4975], ["Si", 0.8339, 0.9999, 0.4974], ["Si", 0.6668, 0.1664, 0.498], ["Si", 0.833, 0.4995, 0.4977], ["Si", 0.9992, 0.8329, 0.4974], ["Si", 0.9998, 0.3333, 0.4971], ["C", 0.1667, 0.5, 0.4848], ["C", 0.3333, 0.8333, 0.4848], ["C", 0.1667, 1.0, 0.4848], ["C", 0.3333, 0.3333, 0.4848], ["C", 0.5, 0.6667, 0.4848], ["C", 0.5, 0.1667, 0.4848], ["C", 0.6667, 0.5, 0.4848], ["C", 0.8333, 0.8333, 0.4848], ["C", 0.6667, 1.0, 0.4848], ["C", 0.8333, 0.3333, 0.4848], ["C", 0.0, 0.6667, 0.4848], ["C", 0.0, 0.1667, 0.4848], ["Si", 0.1667, 0.5, 0.447], ["Si", 0.3333, 0.8333, 0.447], ["Si", 0.1667, 1.0, 0.447], ["Si", 0.3333, 0.3333, 0.447], ["Si", 0.5, 0.6667, 0.447], ["Si", 0.5, 0.1667, 0.447], ["Si", 0.6667, 0.5, 0.447], ["Si", 0.8333, 0.8333, 0.447], ["Si", 0.6667, 1.0, 0.447], ["Si", 0.8333, 0.3333, 0.447], ["Si", 0.0, 0.6667, 0.447], ["Si", 0.0, 0.1667, 0.447], ["C", 0.1667, 0.6667, 0.4343], ["C", 0.3333, 0.0, 0.4343], ["C", 0.1667, 0.1667, 0.4343], ["C", 0.3333, 0.5, 0.4343], ["C", 0.5, 0.8333, 0.4343], ["C", 0.5, 0.3333, 0.4343], ["C", 0.6667, 0.6667, 0.4343], ["C", 0.8333, 0.0, 0.4343], ["C", 0.6667, 0.1667, 0.4343], ["C", 0.8333, 0.5, 0.4343], ["C", 0.0, 0.8333, 0.4343], ["C", 0.0, 0.3333, 0.4343], ["Si", 0.1667, 0.6667, 0.3966], ["Si", 0.3333, 0.0, 0.3966], ["Si", 0.1667, 0.1667, 0.3966], ["Si", 0.3333, 0.5, 0.3966], ["Si", 0.5, 0.8333, 0.3966], ["Si", 0.5, 0.3333, 0.3966], ["Si", 0.6667, 0.6667, 0.3966], ["Si", 0.8333, 0.0, 0.3966], ["Si", 0.6667, 0.1667, 0.3966], ["Si", 0.8333, 0.5, 0.3966], ["Si", 0.0, 0.8333, 0.3966], ["Si", 0.0, 0.3333, 0.3966], ["C", 1.0, 0.5, 0.3842], ["C", 0.1667, 0.8333, 0.3842], ["C", 0.0, 0.0, 0.3842], ["C", 0.1667, 0.3333, 0.3842], ["C", 0.3333, 0.6667, 0.3842], ["C", 0.3333, 0.1667, 0.3842], ["C", 0.5, 0.5, 0.3842], ["C", 0.6667, 0.8333, 0.3842], ["C", 0.5, 1.0, 0.3842], ["C", 0.6667, 0.3333, 0.3842], ["C", 0.8333, 0.6667, 0.3842], ["C", 0.8333, 0.1667, 0.3842], ["Si", 1.0, 0.5, 0.3463], ["Si", 0.1667, 0.8333, 0.3463], ["Si", 0.0, 0.0, 0.3463], ["Si", 0.1667, 0.3333, 0.3463], ["Si", 0.3333, 0.6667, 0.3463], ["Si", 0.3333, 0.1667, 0.3463], ["Si", 0.5, 0.5, 0.3463], ["Si", 0.6667, 0.8333, 0.3463], ["Si", 0.5, 1.0, 0.3463], ["Si", 0.6667, 0.3333, 0.3463], ["Si", 0.8333, 0.6667, 0.3463], ["Si", 0.8333, 0.1667, 0.3463], ["C", 0.1667, 0.6667, 0.3337], ["C", 0.3333, 0.0, 0.3337], ["C", 0.1667, 0.1667, 0.3337], ["C", 0.3333, 0.5, 0.3337], ["C", 0.5, 0.8333, 0.3337], ["C", 0.5, 0.3333, 0.3337], ["C", 0.6667, 0.6667, 0.3337], ["C", 0.8333, 0.0, 0.3337], ["C", 0.6667, 0.1667, 0.3337], ["C", 0.8333, 0.5, 0.3337], ["C", 0.0, 0.8333, 0.3337], ["C", 0.0, 0.3333, 0.3337], ["H", 0.1667, 0.6667, 0.3123], ["H", 0.3333, 0.0, 0.3123], ["H", 0.1667, 0.1667, 0.3123], ["H", 0.3333, 0.5, 0.3123], ["H", 0.5, 0.8333, 0.3123], ["H", 0.5, 0.3333, 0.3123], ["H", 0.6667, 0.6667, 0.3123], ["H", 0.8333, 0.0, 0.3123], ["H", 0.6667, 0.1667, 0.3123], ["H", 0.8333, 0.5, 0.3123], ["H", 0.0, 0.8333, 0.3123], ["H", 0.0, 0.3333, 0.3123], ["Si", 0.0015, 0.5014, 0.0003], ["Si", 0.1631, 0.8322, 0.999], ["Si", 0.0008, 0.999, 0.9994], ["Si", 0.1675, 0.3324, 0.9996], ["Si", 0.3304, 0.666, 0.0017], ["Si", 0.3408, 0.1689, 0.9985], ["Si", 0.4948, 0.5007, 0.001], ["Si", 0.6613, 0.8318, 0.0006], ["Si", 0.499, 0.9992, 0.9988], ["Si", 0.6706, 0.3327, 0.0003], ["Si", 0.8303, 0.6645, 0.9992], ["Si", 0.8356, 0.1663, 0.9987], ["C", 0.1661, 0.6681, 0.0129], ["C", 0.3327, 0.9993, 0.0115], ["C", 0.1694, 0.1659, 0.0115], ["C", 0.3301, 0.4991, 0.0132], ["C", 0.4981, 0.8335, 0.0128], ["C", 0.5029, 0.3362, 0.012], ["C", 0.6649, 0.6665, 0.0122], ["C", 0.8322, 0.9983, 0.0114], ["C", 0.6674, 0.1644, 0.012], ["C", 0.8343, 0.5012, 0.0125], ["C", 0.997, 0.8314, 0.0119], ["C", 0.0005, 0.3326, 0.012], ["Si", 0.1665, 0.6671, 0.0504], ["Si", 0.333, 0.9998, 0.0497], ["Si", 0.1673, 0.1662, 0.0498], ["Si", 0.3323, 0.4994, 0.0507], ["Si", 0.4997, 0.8338, 0.0505], ["Si", 0.5003, 0.3337, 0.0501], ["Si", 0.6667, 0.6666, 0.0503], ["Si", 0.833, 0.9997, 0.0499], ["Si", 0.6668, 0.1659, 0.0499], ["Si", 0.8336, 0.5005, 0.0502], ["Si", 0.9994, 0.8328, 0.0499], ["Si", 0.9999, 0.333, 0.05], ["C", 0.1667, 0.5, 0.0628], ["C", 0.3333, 0.8333, 0.0628], ["C", 0.1667, 1.0, 0.0628], ["C", 0.3333, 0.3333, 0.0628], ["C", 0.5, 0.6667, 0.0628], ["C", 0.5, 0.1667, 0.0628], ["C", 0.6667, 0.5, 0.0628], ["C", 0.8333, 0.8333, 0.0628], ["C", 0.6667, 1.0, 0.0628], ["C", 0.8333, 0.3333, 0.0628], ["C", 0.0, 0.6667, 0.0628], ["C", 0.0, 0.1667, 0.0628], ["Si", 0.1667, 0.5, 0.1006], ["Si", 0.3333, 0.8333, 0.1006], ["Si", 0.1667, 1.0, 0.1006], ["Si", 0.3333, 0.3333, 0.1006], ["Si", 0.5, 0.6667, 0.1006], ["Si", 0.5, 0.1667, 0.1006], ["Si", 0.6667, 0.5, 0.1006], ["Si", 0.8333, 0.8333, 0.1006], ["Si", 0.6667, 1.0, 0.1006], ["Si", 0.8333, 0.3333, 0.1006], ["Si", 0.0, 0.6667, 0.1006], ["Si", 0.0, 0.1667, 0.1006], ["C", 0.1667, 0.6667, 0.1132], ["C", 0.3333, 0.0, 0.1132], ["C", 0.1667, 0.1667, 0.1132], ["C", 0.3333, 0.5, 0.1132], ["C", 0.5, 0.8333, 0.1132], ["C", 0.5, 0.3333, 0.1132], ["C", 0.6667, 0.6667, 0.1132], ["C", 0.8333, 0.0, 0.1132], ["C", 0.6667, 0.1667, 0.1132], ["C", 0.8333, 0.5, 0.1132], ["C", 0.0, 0.8333, 0.1132], ["C", 0.0, 0.3333, 0.1132], ["Si", 0.1667, 0.6667, 0.1509], ["Si", 0.3333, 0.0, 0.1509], ["Si", 0.1667, 0.1667, 0.1509], ["Si", 0.3333, 0.5, 0.1509], ["Si", 0.5, 0.8333, 0.1509], ["Si", 0.5, 0.3333, 0.1509], ["Si", 0.6667, 0.6667, 0.1509], ["Si", 0.8333, 0.0, 0.1509], ["Si", 0.6667, 0.1667, 0.1509], ["Si", 0.8333, 0.5, 0.1509], ["Si", 0.0, 0.8333, 0.1509], ["Si", 0.0, 0.3333, 0.1509], ["C", 1.0, 0.5, 0.1634], ["C", 0.1667, 0.8333, 0.1634], ["C", 0.0, 0.0, 0.1634], ["C", 0.1667, 0.3333, 0.1634], ["C", 0.3333, 0.6667, 0.1634], ["C", 0.3333, 0.1667, 0.1634], ["C", 0.5, 0.5, 0.1634], ["C", 0.6667, 0.8333, 0.1634], ["C", 0.5, 1.0, 0.1634], ["C", 0.6667, 0.3333, 0.1634], ["C", 0.8333, 0.6667, 0.1634], ["C", 0.8333, 0.1667, 0.1634], ["Si", 1.0, 0.5, 0.2012], ["Si", 0.1667, 0.8333, 0.2012], ["Si", 0.0, 0.0, 0.2012], ["Si", 0.1667, 0.3333, 0.2012], ["Si", 0.3333, 0.6667, 0.2012], ["Si", 0.3333, 0.1667, 0.2012], ["Si", 0.5, 0.5, 0.2012], ["Si", 0.6667, 0.8333, 0.2012], ["Si", 0.5, 1.0, 0.2012], ["Si", 0.6667, 0.3333, 0.2012], ["Si", 0.8333, 0.6667, 0.2012], ["Si", 0.8333, 0.1667, 0.2012], ["C", 0.1667, 0.6667, 0.2138], ["C", 0.3333, 0.0, 0.2138], ["C", 0.1667, 0.1667, 0.2138], ["C", 0.3333, 0.5, 0.2138], ["C", 0.5, 0.8333, 0.2138], ["C", 0.5, 0.3333, 0.2138], ["C", 0.6667, 0.6667, 0.2138], ["C", 0.8333, 0.0, 0.2138], ["C", 0.6667, 0.1667, 0.2138], ["C", 0.8333, 0.5, 0.2138], ["C", 0.0, 0.8333, 0.2138], ["C", 0.0, 0.3333, 0.2138], ["H", 0.1667, 0.6667, 0.2352], ["H", 0.3333, 0.0, 0.2352], ["H", 0.1667, 0.1667, 0.2352], ["H", 0.3333, 0.5, 0.2352], ["H", 0.5, 0.8333, 0.2352], ["H", 0.5, 0.3333, 0.2352], ["H", 0.6667, 0.6667, 0.2352], ["H", 0.8333, 0.0, 0.2352], ["H", 0.6667, 0.1667, 0.2352], ["H", 0.8333, 0.5, 0.2352], ["H", 0.0, 0.8333, 0.2352], ["H", 0.0, 0.3333, 0.2352], ["O", 0.7495, 0.5701, 0.8741], ["Ca", 0.5179, 0.8895, 0.7274], ["O", 0.8687, 0.7121, 0.6448], ["O", 0.8626, 0.851, 0.8954], ["Ca", 0.1741, 0.5792, 0.7366], ["O", 0.4517, 0.5084, 0.7943], ["Ti", 0.9114, 0.3263, 0.7742], ["O", 0.6172, 0.734, 0.6387], ["O", 0.5217, 0.9783, 0.6397], ["O", 0.1447, 0.7469, 0.904], ["O", 0.7298, 0.8838, 0.8137], ["Ca", 0.999, 0.2839, 0.6641], ["O", 0.0905, 0.7175, 0.8054], ["O", 0.128, 0.353, 0.702], ["Ca", 0.0211, 0.3581, 0.9421], ["Ca", 0.5295, 0.2496, 0.7523], ["O", 0.2705, 0.631, 0.836], ["O", 0.5161, 0.1099, 0.7165], ["O", 0.4984, 0.5275, 0.5801], ["Ca", 0.5113, 0.3761, 0.6036], ["O", 0.2111, 0.6796, 0.6238], ["O", 0.6004, 0.7685, 0.7553], ["O", 0.2912, 0.1471, 0.7597], ["Ca", 0.32, 0.8403, 0.9401], ["O", 0.7611, 0.1997, 0.6733], ["O", 0.3352, 0.1683, 0.5835], ["Ca", 0.9826, 0.6518, 0.6075], ["Ca", 0.766, 0.4524, 0.8374], ["Ti", 0.483, 0.67, 0.9475], ["O", 0.1739, 0.3316, 0.9668], ["Ca", 0.0424, 0.1766, 0.6043], ["O", 0.1768, 0.7889, 0.7449], ["Ca", 0.7751, 0.992, 0.7719], ["Ca", 0.6163, 0.454, 0.9446], ["O", 0.3641, 0.4807, 0.7422], ["Ca", 0.6763, 0.1683, 0.9426], ["Ti", 0.6901, 0.6874, 0.8878], ["O", 0.8441, 0.1678, 0.9657], ["Ti", 0.6759, 0.6217, 0.6565], ["Ca", 0.1846, 0.1625, 0.9453], ["O", 0.151, 0.8223, 0.9664], ["Ca", 0.5285, 0.1584, 0.6691], ["O", 0.6018, 0.7464, 0.8646], ["Ca", 0.8191, 0.9769, 0.8577], ["Ti", 0.1025, 0.5661, 0.8162], ["O", 0.2692, 0.979, 0.6685], ["Ca", 0.8881, 0.6031, 0.7722], ["O", 0.8571, 0.1705, 0.5807], ["O", 0.8851, 0.4196, 0.8035], ["O", 0.0091, 0.509, 0.9679], ["Ca", 0.4882, 0.7884, 0.6065], ["O", 0.4826, 0.5127, 0.9677], ["O", 0.9958, 0.9873, 0.5809], ["O", 0.9256, 0.434, 0.7451], ["Ca", 0.7972, 0.7988, 0.7234], ["Ca", 0.7728, 0.2207, 0.7173], ["Ca", 0.2449, 0.9707, 0.7156], ["O", 0.6165, 0.6356, 0.9221], ["O", 0.3584, 0.7174, 0.7012], ["Ca", 0.3145, 0.9731, 0.6048], ["O", 0.5005, 0.9957, 0.966], ["O", 0.9314, 0.0542, 0.6454], ["O", 0.68, 0.3317, 0.9679], ["Ca", 0.8128, 0.8247, 0.6055], ["O", 0.8169, 0.6582, 0.9656], ["O", 0.1483, 0.819, 0.5803], ["Ca", 0.3766, 0.5184, 0.6974], ["O", 0.925, 0.8542, 0.7756], ["Ca", 0.6834, 0.1547, 0.6036], ["O", 0.1208, 0.3901, 0.6285], ["Ca", 0.3137, 0.7967, 0.6613], ["O", 0.8272, 0.6615, 0.5808], ["O", 0.8383, 0.3661, 0.9133], ["O", 0.9916, 0.2049, 0.768], ["Ca", 0.0008, 0.7496, 0.8708], ["Ca", 0.1674, 0.92, 0.7778], ["Ti", 0.1691, 0.5138, 0.6001], ["O", 0.64, 0.8179, 0.9666], ["O", 0.3208, 0.6527, 0.5784], ["Ca", 0.9861, 0.6452, 0.9398], ["O", 0.6582, 0.5134, 0.7523], ["Ca", 0.043, 0.1479, 0.7254], ["O", 0.776, 0.0088, 0.7216], ["Ti", 0.8556, 0.8121, 0.8107], ["O", 0.6666, 0.3269, 0.5826], ["O", 0.0235, 0.9479, 0.7079], ["Ti", 0.5303, 0.5743, 0.7617], ["Ca", 0.2558, 0.6343, 0.8831], ["O", 0.9734, 0.8979, 0.8389], ["O", 0.8378, 0.1899, 0.8677], ["O", 0.4209, 0.7222, 0.9185], ["Ca", 0.8246, 0.8468, 0.9421], ["O", 0.3606, 0.1818, 0.9658], ["O", 0.105, 0.4009, 0.8976], ["Ca", 0.4976, 0.6833, 0.8241], ["O", 0.4942, 0.9867, 0.5812], ["O", 0.5705, 0.4263, 0.6499], ["Ca", 0.0352, 0.9327, 0.6641], ["O", 0.0117, 0.498, 0.581], ["Ti", 0.935, 0.3644, 0.8827], ["Ca", 0.2365, 0.3308, 0.7777], ["O", 0.6669, 0.8487, 0.5797], ["O", 0.1367, 0.4871, 0.785], ["O", 0.7195, 0.1797, 0.7675], ["O", 0.3383, 0.6696, 0.9684], ["O", 0.647, 0.6597, 0.691], ["O", 0.7668, 0.6194, 0.8118], ["Ca", 0.7076, 0.9647, 0.6627], ["O", 0.0018, 0.9983, 0.9665], ["O", 0.9878, 0.5149, 0.8558], ["O", 0.1766, 0.3644, 0.5789]]}, "definitions": "The barrier for holes is the channel's valence edge less the insulator's, and that for electrons is the insulator's conduction edge less the channel's. By our own rule, the glass's valence edge passes over one filled level for every 20 anions, which in oxides usually puts it 0.2 to 0.7 eV under the highest, and with nitrogen can put it further. Its conduction edge passes over up to as many empty levels that are spread over fewer than ten atoms.", "run_times": ["r²SCAN and HSE06 on the channel's crystal (8 atoms): 8 s on 16 vCPUs (Intel Xeon).", "melt, quench and vibrations of the glass with PET-MAD, 6 runs (110 atoms): 1,774 to 5,575 s each on 4 vCPUs (AMD EPYC).", "r²SCAN relaxation of the glass in the DFT code, 6 runs (110 atoms): 183 to 879 s each on 16 vCPUs (Intel Xeon).", "levels of the glass in the DFT code, once with HSE06 and twice with dielectric-dependent PBE0, 6 runs (110 atoms): 366 to 695 s each on 16 vCPUs (AMD EPYC, Intel Xeon).", "melt and quench of the insulator on the channel with PET-MAD, 10 runs (279 atoms): 782 to 3,190 s each on 16 vCPUs (AMD EPYC, Intel Xeon).", "r²SCAN relaxation of the stack in the DFT code, 10 runs (375 atoms): 190 to 573 s each on 16 vCPUs (AMD EPYC, Intel Xeon)."]}